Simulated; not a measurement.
{"formula": "Zr2Pt9Zn", "space_group": "P4/mmm", "property": "orbital make-up of the electronic states", "method": {"name": "r²SCAN, with Löwdin's projections of the states", "program": "our DFT code", "known_error": "In our tests on 61 crystals, our DFT code and VASP agreed within 0.05 eV on a centre and 1 point on a share nine times in ten, but another choice of orbitals often changes a share by 10 to 60% of itself, and typically moves a centre by 0.1 eV, or by 0.3 for an early metal's d and 0.7 for a metal's p."}, "notes": ["Our DFT code projects the states on free atoms' orbitals, made orthogonal by Löwdin's method, and our own script averages over energy, so counts and shares are approximate.", "A shell's centre is the mean energy of the middle 80% of its filled states, over all its element's atoms, and its marks are the means around their 10% and 90% points. Its count includes its share of the bonds, so a formally empty shell has one too.", "In our tests against measurement (in arXiv:1505.05245 and arXiv:2007.11150), r²SCAN put the d states of Zn and Cd 1.6 to 3.2 eV too high.", "Energies are from the Fermi level, and states are counted down to −12 eV, or −17 for Zr 4d and Zn 3d. A shell may have gaps between its marks, so its centre is a mean and needn't be a level. Weight in a distant band can pull a mark far out, and the centre too.", "Densities of states are of both spins, and are converged to about 5%, except beside narrow peaks and in dips. Those at the Fermi level are averaged over about 0.1 eV, so beside a steep edge they take in its tail.", "The rest of the states lies in shells that aren't named, such as most elements' outer s, or in no orbital, as between the atoms. Most metals' empty p shells aren't projected on, so their neighbours' counts and shares take in part of that weight.", "These states are calculated without spin–orbit coupling, which would split Pt 5d."], "structure": {"cell": {"a": 3.992, "c": 11.869}, "sites": [["Zr", "2g", 0, 0, 0.3258], ["Pt", "1c", 0.5, 0.5, 0], ["Pt", "2e", 0, 0.5, 0.5], ["Pt", "2h", 0.5, 0.5, 0.3308], ["Pt", "4i", 0, 0.5, 0.1615], ["Zn", "1a", 0, 0, 0]], "relaxed_in": "r²SCAN", "starting_structure": "a calculated one from the Alexandria database"}, "values": {"filled_shells": {"Zr 4d": {"electrons_per_atom": 2.9, "centre_eV": -3.67, "lower_mark_eV": -6.3, "upper_mark_eV": -0.9}, "Pt 5d": {"electrons_per_atom": 9.0, "centre_eV": -3.47, "lower_mark_eV": -5.8, "upper_mark_eV": -1.1}, "Zn 3d": {"electrons_per_atom": 10.0, "centre_eV": -7.02, "lower_mark_eV": -7.3, "upper_mark_eV": -5.7}}, "states_at_the_fermi_level_per_eV_per_atom": 0.55, "mean_states_per_eV_per_atom_in_ranges_from_the_fermi_level": {"−1.5 to 0 eV": 0.78, "−0.3 to 0 eV": 0.73, "0 to 0.3 eV": 0.37, "0 to 1.5 eV": 0.21}, "shares_at_the_fermi_level_percent": {"Pt 5d": 86, "Zr 4d": 5, "the rest": 9}, "states_at_the_fermi_level_per_eV_per_atom_of_its_element": {"Zr 4d": 0.15, "Pt 5d": 0.63, "Zn 3d": 0.006}}, "ground_state": {"method": "r²SCAN", "program": "our DFT code", "energy_above_hull_meV_per_atom": 0, "magnetic_order": "none"}, "notes_on_the_results": {"notes": ["Within 1.5 eV of the Fermi level the density of states, per eV and atom and averaged over about 0.1 eV, is highest (1.01) at the lower end of that range. Within 1.5 eV of the Fermi level it is lowest (0.047) at +0.65 eV."]}, "run_times": {"this_property": ["Our DFT code, r²SCAN single point with density of states (12 atoms, 243 k-points, 1,734-point k-mesh for the density of states): 31 s on 16 vCPUs (AMD EPYC)."]}}